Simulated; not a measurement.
{"formula": "Cu2PdTe6", "space_group": "P-31m", "property": "orbital make-up of the electronic states", "method": {"name": "r²SCAN+rVV10, with Löwdin's projections of the states", "program": "our DFT code", "known_error": "In our tests on 61 crystals, our DFT code and VASP agreed within 0.05 eV on a centre and 1 point on a share nine times in ten, but another choice of orbitals often changes a share by 10 to 60% of itself, and typically moves a centre by 0.1 eV, or by 0.3 for an early metal's d and 0.7 for a metal's p."}, "notes": ["Our DFT code projects the states on free atoms' orbitals, made orthogonal by Löwdin's method, and our own script averages over energy, so counts and shares are approximate.", "A shell's centre is the mean energy of the middle 80% of its filled states, over all its element's atoms, and its marks are the means around their 10% and 90% points. Its count includes its share of the bonds, so a formally empty shell has one too.", "Energies are from the Fermi level, and states are counted down to −12 eV, or −17 for Te 5s and Te 5p. A shell may have gaps between its marks, so its centre is a mean and needn't be a level. Weight in a distant band can pull a mark far out, and the centre too.", "Densities of states are of both spins, and are converged to about 5%, except beside narrow peaks and in dips. Those at the Fermi level are averaged over about 0.1 eV, so beside a steep edge they take in its tail.", "The rest of the states lies in shells that aren't named, such as most elements' outer s, or in no orbital, as between the atoms. Most metals' empty p shells aren't projected on, so their neighbours' counts and shares take in part of that weight.", "These states are calculated without spin–orbit coupling, which would split Te 5p."], "structure": {"cell": {"a": 6.927, "c": 5.125}, "sites": [["Cu", "2c", "1/3", "2/3", 0], ["Pd", "1a", 0, 0, 0], ["Te", "6k", 0.3338, 0, 0.2709]], "relaxed_in": "r²SCAN+rVV10", "starting_structure": "a calculated one from the Alexandria database"}, "values": {"filled_shells": {"Cu 3d": {"electrons_per_atom": 9.7, "centre_eV": -3.31, "lower_mark_eV": -4.3, "upper_mark_eV": -2.3}, "Pd 4d": {"electrons_per_atom": 9.1, "centre_eV": -3.85, "lower_mark_eV": -5.4, "upper_mark_eV": -2.3}, "Te 5s": {"electrons_per_atom": 1.9, "centre_eV": -11.56, "lower_mark_eV": -13.0, "upper_mark_eV": -6.6}, "Te 5p": {"electrons_per_atom": 4.2, "centre_eV": -3.35, "lower_mark_eV": -6.0, "upper_mark_eV": -0.7}}, "states_at_the_fermi_level_per_eV_per_atom": 0.49, "mean_states_per_eV_per_atom_in_ranges_from_the_fermi_level": {"−1.5 to 0 eV": 0.53, "−0.3 to 0 eV": 0.56, "0 to 0.3 eV": 0.5, "0 to 1.5 eV": 0.52}, "shares_at_the_fermi_level_percent": {"Te 5p": 76, "Cu 3d": 10, "Pd 4d": 5, "Te 5s": 3, "the rest": 6}, "states_at_the_fermi_level_per_eV_per_atom_of_its_element": {"Cu 3d": 0.21, "Pd 4d": 0.23, "Te 5s": 0.022, "Te 5p": 0.56}}, "ground_state": {"method": "r²SCAN+rVV10", "program": "our DFT code", "energy_above_hull_meV_per_atom": 21, "magnetic_order": "none"}, "notes_on_the_results": {"notes": ["Within 1.5 eV of the Fermi level the density of states, per eV and atom and averaged over about 0.1 eV, is highest (0.63) at the lower end of that range. Within 1.5 eV of the Fermi level it is lowest (0.43) at −0.50 eV."]}, "run_times": {"this_property": ["Our DFT code, r²SCAN+rVV10 single point with density of states (9 atoms, 252 k-points, 1,573-point k-mesh for the density of states): 21 s on 16 vCPUs (AMD EPYC)."]}}